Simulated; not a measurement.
{"formula": "CuAuF6", "space_group": "P2_1/c", "property": "lattice thermal conductivity", "of": {"temperature_K": 300}, "method": {"name": "the phonons' Boltzmann equation with three-phonon, four-phonon and isotope scattering but none by spins, and wave-like tunnelling between branches, on forces from r²SCAN", "program": "The DFT code, phono3py 4.13 and FourPhonon 1.3, with our own scripts for the force constants", "known_error": "In our test of r²SCAN near 300 K on 44 crystals that are bonded in three dimensions, it lay typically 13% above single crystals' measured values and 50% above polycrystals', and one in ten was off by a factor of 2. None of those was a metal or a magnet, or held hydrogen."}, "notes": ["Cu and Au are ordered here on sites with like surroundings, over which a real sample may mix them at random. The conductivity is the ordered model's. Scattering by disorder is left out, so the disordered alloy's may be several times lower, above all where it mixes unlike masses.", "The conductivity is a mean over directions, for the perfect lattice as it is at 0 K, whether or not that survives to this temperature.", "The force constants were fitted to the forces in 86 randomly displaced supercells, with Born charges found by perturbation theory with PBEsol+U, on the crystal as relaxed in that, with a U of 2.5 eV on Au and 7 eV on Cu.", "The forces are those of the ferrimagnetic state that was calculated, at 0 K. Heat that the spins carry is left out, and so is their scattering of phonons. That scattering would lower the lattice's part, above all where the spins are disordered. In our test at 300 K, MnF₂, MnO and MnTe, and NiO and Fe₂O₃ with a U, came out at 0.7 to 1.4 times their measured conductivities, but Cr₂O₃ at 3.4 times.", "The strongest bonds set the cubic forces' share, which says little of a loosely held atom.", "The carriers' medians are weighted by the heat that each mode carries, and that of the free path needn't be the product of the other two. These medians follow whichever modes still carry the heat, so more scattering can raise them.", "Branches are counted from the lowest at each wavevector.", "The phonons' mesh has 495 wavevectors, and a listed mode's share of the heat is that of all its equivalent wavevectors together. The modes nearest Γ also stand for the longer waves that the mesh misses, so their shares, and those of the lowest frequencies, depend on the mesh.", "Tunnelling between branches is in the conductivity, and is left out of the shares of the heat and of the medians.", "An element's sites are numbered in the order in which the structure lists them.", "The heat capacity and the diffusivity too are the vibrations' alone.", "Wavevectors q are in the reciprocal axes of the conventional cell.", "The values leave out spin–orbit coupling.", "The remaining notes are on the crystal's structure and ground state.", "r²SCAN can choose the wrong magnetic order, or give one to a crystal that really has none."], "caution": "The crystal's structure or ground state is in some doubt; see the notes after the results.", "structure": {"cell": {"a": 5.206, "b": 5.466, "c": 9.181, "beta": 124.49}, "sites": [["Cu", "2a", 0, 0, 0], ["Au", "2d", 0.5, 0, 0.5], ["F", "4e", 0.1308, 0.0236, 0.2406], ["F", "4e", 0.2358, 0.7067, 0.0544], ["F", "4e", 0.3533, 0.1871, 0.0541]], "relaxed_in": "r²SCAN", "starting_structure": "a calculated one from the Alexandria database"}, "values": {"conductivity_W_per_m_K": 4.8, "conductivity_by_axis_W_per_m_K": {"a": 4.5, "b": 5.1, "c": 4.6}, "principal_conductivities_W_per_m_K": [4.4, 5.0, 5.1], "isotopically_pure_conductivity_W_per_m_K": 4.8, "conductivity_in_100_nm_grains_W_per_m_K": 4.0, "conductivity_by_axis_within_one_100_nm_grain_W_per_m_K": {"a": 3.8, "b": 4.2, "c": 3.8}, "frequency_below_which_heat_is_carried_in_100_nm_grains_cm-1": {"50%": 59, "90%": 296}, "percent_of_heat_by_the_lowest_three_branches_in_100_nm_grains": 60, "lattice_thermal_diffusivity_mm2_per_s": 1.8, "isochoric_heat_capacity_MJ_per_m3_K": 2.66, "heat_carriers": {"median_free_path_nm": 16, "median_speed_km_per_s": 2.4, "median_lifetime_ps": 6.4, "percent_of_heat_capacity_that_carries_half_the_heat": 2.4}, "frequency_below_which_heat_is_carried_cm-1": {"50%": 53, "90%": 244}, "percent_of_heat_by_frequency_cm-1": {"0 to 50": 46, "50 to 100": 34, "100 to 150": 4, "150 to 200": 3, "200 to 250": 2, "250 to 300": 2, "300 to 350": 1, "350 to 400": 2, "over 400": 4}, "percent_of_heat_by_branch": {"1": 28, "2": 24, "3": 14, "4": 6, "5": 6, "6": 3, "7 to 48": 18}, "modes_that_carry_the_most_heat": [{"branch": 2, "at": "q = (1/11, 1/9, 0)", "equivalent_wavevectors": 4, "frequency_cm-1": 24, "speed_km_per_s": 3.8, "lifetime_ps": 22, "percent_of_heat": 1.8}, {"branch": 1, "at": "q = (1/11, 1/9, 0)", "equivalent_wavevectors": 4, "frequency_cm-1": 15, "speed_km_per_s": 2.1, "lifetime_ps": 57, "percent_of_heat": 1.5}, {"branch": 3, "at": "q = (1/11, 0, 0)", "equivalent_wavevectors": 2, "frequency_cm-1": 21, "speed_km_per_s": 4.1, "lifetime_ps": 25, "percent_of_heat": 1.4}, {"branch": 2, "at": "q = (1/11, 1/9, −1/5)", "equivalent_wavevectors": 4, "frequency_cm-1": 23, "speed_km_per_s": 3.5, "lifetime_ps": 17, "percent_of_heat": 1.2}, {"branch": 1, "at": "q = (0, 1/9, 1/5)", "equivalent_wavevectors": 4, "frequency_cm-1": 23, "speed_km_per_s": 3.4, "lifetime_ps": 17, "percent_of_heat": 1.1}, {"branch": 2, "at": "q = (0, 1/9, 1/5)", "equivalent_wavevectors": 4, "frequency_cm-1": 26, "speed_km_per_s": 3.6, "lifetime_ps": 14, "percent_of_heat": 1.1}, {"branch": 2, "at": "q = (1/11, 0, −1/5)", "equivalent_wavevectors": 2, "frequency_cm-1": 20, "speed_km_per_s": 3.5, "lifetime_ps": 24, "percent_of_heat": 1.1}, {"branch": 1, "at": "q = (0, 1/9, 0)", "equivalent_wavevectors": 2, "frequency_cm-1": 11, "speed_km_per_s": 1.5, "lifetime_ps": 110, "percent_of_heat": 0.8}], "heat_capacity_weighted_anharmonic_linewidth_percent_of_frequency": 3.5, "cubic_forces_at_classical_thermal_displacements_percent_of_harmonic": 21, "four_phonon_percent_of_heat_carrying_phonons_scattering": 9, "tunnelling_percent_of_conductivity": 11}, "ground_state": {"method": "r²SCAN", "program": "dft", "energy_above_hull_meV_per_atom": 44, "magnetic_order": "ferrimagnetic"}, "notes_on_the_results": {"notes": ["The direction of the lowest principal value lies 18° from a.", "The conductivity would be 10% higher without four-phonon scattering, and 4% lower in the relaxation-time approximation.", "Our own correction for the longest sound waves, which phono3py's mesh samples poorly, gives 7% of the conductivity.", "The grains' walls are taken to scatter every phonon. The conductivity in grains includes 0.53 W/(m K) of tunnelling, which was calculated again with the walls' scattering added to the modes' widths. The values by axis within one grain include tunnelling.", "Tunnelling isn't calculated again for the mean values without four-phonon scattering and with one isotope of each element, but is held at 0.53 W/(m K).", "By the fitted force constants, the lowest optical mode at Γ is 61 cm⁻¹, moving the atoms mostly along b, with 60% of its kinetic energy on Au, 25% on F (13% on F3 and 11% on F2) and 16% on Cu; and the lowest mode of the waves that double the cell, at q = (0, 0, 1/2), is 30 cm⁻¹, moving the atoms mostly along b, with 52% of its kinetic energy on Au, 31% on F (10% on F2 and 10% on F3) and 17% on Cu. Under 40 cm⁻¹ the fit can be off by tens of cm⁻¹, and can hide a weak instability. A mode can be low because its atoms are heavy, so these shares needn't show which atom is held most loosely.", "A separate calculation of its harmonic spectrum, by frozen waves, found no imaginary mode at its own wavevectors.", "The remaining notes are on the crystal's structure and ground state.", "Without a U, the gap in r²SCAN of a compound with moments on an open d shell can be several times too narrow."]}, "run_times": {"this_property": ["Drawing of randomly displaced supercells: 2 s on 4 vCPUs (AMD EPYC).", "r²SCAN single point, 90 runs (spin-polarised): from 32 s (48 atoms, 30 k-points) to 4.4 min (80 atoms, 48 k-points) on 16 vCPUs, summing to 2.5 h.", "PBEsol+U single point, 8 runs (16 atoms, spin-polarised): from 7 s (24 k-points, light settings) to 16 s (48 k-points) on 4 vCPUs (AMD EPYC), summing to 95 s.", "PBEsol+U single point, 2 runs (16 atoms, spin-polarised): 12 s (192 k-points) and 14 s (200 k-points) on 16 vCPUs (AMD EPYC).", "PBEsol+U search for the lowest filling of the orbitals, 2 runs (16 atoms, 12 k-points, spin-polarised, light settings): 6 to 94 s each on 4 vCPUs (AMD EPYC).", "PBEsol+U relaxation (16 atoms, 200 k-points, spin-polarised, 13 steps): 1.9 min on 16 vCPUs (Intel Xeon).", "PBEsol+U single point with band energies, 2 runs (16 atoms, 200 k-points, spin-polarised): 29 s (bands at 181 k-points) and 41 s (bands at 16 k-points) on 16 vCPUs (Intel Xeon).", "PBEsol+U DFPT permittivity and Born charges with their ground state (16 atoms, 96 k-points, further k-points of its own for the field's response, spin-polarised): 75 s on 16 vCPUs (Intel Xeon).", "phono3py and FourPhonon, phonon Boltzmann transport with three-phonon scattering and randomly sampled four-phonon processes, after a fit of force constants to given forces (16 atoms, 495 three-phonon q-points): 11 min on 16 vCPUs (AMD EPYC).", "Together these used 45 vCPU-hours."]}}